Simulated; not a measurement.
{"material": "amorphous SiO₂/largely crystalline HfO₂ with an oxide layer of 75% Sn and 25% Ge", "family": "dipole layers between amorphous silica and largely crystalline hafnia", "design": {"dopant": "Sn", "codopant": "Ge", "share": 25}, "added_cations_1e14_per_cm2": {"Ge": 1.81, "Sn": 5.44}, "method": "Learned potentials made this structure. NEP89 quenched the two films, and PET-MAD relaxed them, and then, with every mass set to 25 u, melted the middle of the stack at 5000 K, held it at 3200 K for 4.5 ps, cooled it to 1400 K in 9 ps and then to 100 K, and relaxed it. r²SCAN at 500 eV (PAW, Γ point, dipole correction) then relaxed it for up to 12 steps, towards 0.12 eV/Å. Atoms tagged 0 stayed where the potentials put them, and those tagged 2 moved as one body. The undoped stacks' and crystalline oxides' values were calculated beforehand in the DFT code, with the same PAW files. A threshold shift is the vacuum step of a blank, which is the same stack with a layer of HfO₂, less this stack's.", "check_against_measurements": "This method missed its check: for six elements, differences between mean shifts were 0.32 V off, where 0.25 was allowed and predicting no change gives 0.44. That supports a large change's direction, and not its size. The other quantities are unchecked. No measured shift was compared for Ge. No measured shift was compared for Sn.", "limits": "There is no silicon channel, gate metal or fixed charge, and the layer was put at the interface by hand. The potentials have no explicit long-range electrostatics. PET-MAD's energies favour large dipoles more than r²SCAN's do, so it probably exaggerates differences between layers. The slab's free faces can set its gap. The melt's height is fixed by an assumed volume for each oxide, which the added thickness mostly repeats.", "note": "This is one small glass. Its step scatters from glass to glass by 0.6 to 1.2 V, depending on the layer, so only the mean of many is a prediction. A state's shares are as the DFT code divides it among the atoms, and another division would give other shares.", "zero_of_the_shifts": "The blank only adds HfO₂ to HfO₂, which should shift nothing, yet its vacuum step lies 0.26 ± 0.05 V from that of the stack with no layer, for an unknown cause. So the zero of these shifts is unsure by about that much, and those from the blank were mostly more negative than the measured ones.", "threshold_shift_of_all_cells_V": {"mean": 0.03, "standard_error": 0.074, "cells": 123, "mean_from_the_stack_with_no_layer": 0.295}, "r2SCAN": {"vacuum_step_hafnia_less_silica_eV": -1.495, "slab_gap_eV": 2.998, "highest_filled_state_shares": {"O": 0.96, "Si": 0.0, "Hf": 0.03, "Ge": 0.0, "Sn": 0.01}, "lowest_empty_state_shares": {"O": 0.61, "Si": 0.01, "Hf": 0.07, "Ge": 0.02, "Sn": 0.3}, "threshold_shift_V": -0.076, "largest_force_left_eV_per_angstrom": 0.086, "dopants": {"Ge": {"effective_coordination_number": 3.97, "oxygen_bond_angstrom": 1.758, "share_of_its_oxygens_on_Si": 0.25, "share_of_its_oxygens_on_Hf": 0.5}, "Sn": {"effective_coordination_number": 5.1, "oxygen_bond_angstrom": 2.044, "share_of_its_oxygens_on_Si": 0.04, "share_of_its_oxygens_on_Hf": 0.83}}, "Si_O_Si_bridges": 46, "oxygens_on_one_Si": 4, "O_O_bonds": 0}, "structure_from_the_learned_potentials": {"cell_angstrom": [10.5, 10.5, 29.0], "elements": "O Si Si O O Si Si O O Si O O O O O O Si Si O O O O O Si O O O O O Si O O Si Si Si O O O O O Si O Si O O Si O Si O O O O O O Si Si Si O Si O Si O O O O O Si Si Si O O O O O O O Hf O O Hf Hf O Hf O Hf O O Hf O O O Hf O O Hf O Hf O O Hf O O O O Hf O O O Hf Hf O O O Hf O Hf O Hf O O O Hf O Hf O Hf O O O Hf O O Hf O O Hf O Hf O O O Hf O O O O Ge Sn O Ge O O Sn O O O O O O Sn O Sn O Sn Sn O O O", "tags": "011101101001001000001100111100000101100011010011010001100011010011011000122121121211212112122221111211222212211222212111211221121211122122112122111111111111111111111111", "positions_angstrom": [[3.617, 1.126, 7.208], [0.185, 2.823, 10.722], [8.364, 1.377, 11.793], [8.279, 0.786, 10.263], [2.63, 7.328, 5.381], [6.948, 5.593, 11.566], [2.87, 1.565, 11.223], [6.095, 4.151, 5.618], [3.475, 0.95, 14.81], [1.507, 3.139, 6.004], [9.418, 0.23, 5.835], [2.039, 8.504, 9.747], [2.141, 4.634, 5.765], [0.182, 6.115, 5.827], [6.08, 2.736, 9.926], [10.441, 2.784, 5.671], [6.279, 2.517, 5.808], [1.749, 6.162, 6.157], [7.219, 9.412, 6.686], [8.988, 1.961, 7.758], [2.669, 10.486, 11.608], [9.416, 2.633, 11.734], [2.459, 2.173, 5.107], [8.832, 9.543, 6.787], [6.019, 4.3, 11.932], [4.359, 8.576, 10.838], [10.482, 6.907, 10.668], [2.069, 7.921, 12.181], [9.32, 8.074, 6.391], [2.61, 7.685, 8.476], [4.846, 8.746, 6.148], [6.202, 2.205, 7.407], [6.778, 5.261, 6.608], [9.952, 9.9, 13.648], [9.443, 6.507, 6.763], [0.121, 1.572, 9.663], [6.867, 1.826, 12.218], [1.699, 2.822, 7.598], [9.465, 6.393, 8.394], [7.808, 2.2, 5.356], [0.513, 7.39, 12.12], [5.984, 6.603, 10.737], [3.26, 8.761, 5.924], [0.035, 4.303, 10.012], [5.09, 1.649, 5.091], [9.194, 1.832, 6.133], [2.99, 1.516, 9.625], [2.795, 8.931, 11.13], [9.324, 9.931, 8.286], [8.263, 5.406, 10.642], [3.969, 6.852, 8.79], [2.619, 8.9, 7.402], [6.53, 4.688, 8.108], [10.159, 8.666, 12.621], [5.753, 2.751, 11.508], [3.077, 2.262, 8.235], [6.088, 8.315, 7.054], [6.265, 6.781, 6.564], [9.689, 5.726, 9.896], [1.598, 2.563, 11.529], [3.602, 1.123, 5.577], [4.244, 2.224, 11.824], [8.343, 5.433, 6.264], [1.749, 6.509, 7.764], [8.85, 0.344, 12.933], [0.317, 6.092, 13.045], [5.746, 3.326, 8.485], [9.29, 0.913, 8.986], [5.1, 7.562, 9.796], [5.972, 8.356, 8.686], [3.092, 10.142, 5.074], [4.138, 3.494, 8.335], [3.985, 2.439, 19.647], [0.214, 7.941, 21.902], [0.263, 9.692, 23.857], [0.552, 6.572, 15.959], [1.629, 9.691, 22.382], [3.086, 4.472, 18.791], [1.301, 6.233, 20.173], [6.878, 2.684, 22.401], [10.39, 8.012, 19.749], [5.466, 0.939, 21.912], [4.96, 4.294, 19.917], [6.681, 1.296, 18.282], [9.469, 4.435, 23.493], [4.234, 3.066, 16.734], [8.321, 9.688, 23.923], [0.07, 4.324, 19.811], [3.954, 0.626, 17.743], [7.989, 4.434, 22.114], [6.343, 2.757, 20.391], [6.877, 6.185, 22.4], [3.064, 9.689, 23.917], [8.323, 6.188, 23.922], [1.628, 2.69, 22.38], [6.668, 9.685, 20.048], [5.298, 8.062, 19.823], [1.519, 0.951, 18.609], [9.201, 8.382, 17.866], [6.881, 9.686, 22.396], [1.345, 9.498, 20.256], [4.086, 9.782, 20.041], [5.507, 2.684, 23.873], [5.462, 4.434, 21.914], [1.627, 6.191, 22.382], [2.744, 7.941, 22.098], [8.279, 3.825, 17.307], [7.992, 7.936, 22.109], [9.468, 7.937, 23.492], [2.638, 2.606, 18.082], [4.155, 6.347, 20.029], [5.463, 7.93, 21.914], [8.322, 2.684, 23.926], [9.47, 0.937, 23.491], [5.508, 6.182, 23.873], [5.317, 7.63, 16.48], [0.212, 4.439, 21.901], [5.36, 0.997, 19.788], [6.452, 9.494, 16.921], [9.38, 6.05, 19.309], [0.265, 2.69, 23.858], [2.609, 9.743, 18.6], [9.315, 9.871, 19.829], [4.211, 4.438, 23.495], [5.507, 9.686, 23.864], [2.767, 6.406, 18.605], [0.735, 3.794, 17.919], [2.746, 0.938, 22.096], [4.533, 8.977, 15.352], [4.211, 7.937, 23.495], [2.52, 4.473, 14.522], [7.251, 6.49, 16.13], [10.414, 1.132, 19.812], [2.742, 4.443, 22.099], [0.264, 6.188, 23.859], [0.698, 5.124, 14.666], [0.217, 0.944, 21.901], [4.212, 0.937, 23.493], [1.297, 7.977, 18.236], [1.376, 2.771, 20.303], [7.994, 0.936, 22.106], [7.578, 5.808, 18.387], [3.065, 2.689, 23.909], [3.065, 6.191, 23.914], [7.468, 6.07, 13.072], [3.785, 6.13, 16.816], [1.865, 0.605, 15.285], [6.492, 2.91, 16.938], [3.956, 8.156, 18.149], [6.737, 5.731, 14.625], [5.085, 6.38, 14.654], [6.723, 5.992, 20.258], [9.94, 2.72, 16.767], [1.369, 2.017, 16.231], [9.931, 3.692, 15.053], [9.339, 2.8, 19.841], [6.448, 1.516, 15.555], [6.432, 7.431, 18.273], [1.695, 9.704, 16.421], [5.003, 0.272, 15.974], [6.148, 4.116, 15.137], [7.918, 10.065, 18.205], [6.004, 4.478, 18.187], [4.152, 4.663, 15.505], [0.112, 8.405, 16.438], [9.475, 9.301, 15.081], [0.801, 0.286, 13.928], [9.441, 0.977, 17.701]]}, "structure_after_r2SCAN": {"cell_angstrom": [10.5, 10.5, 29.0], "elements": "O Si Si O O Si Si O O Si O O O O O O Si Si O O O O O Si O O O O O Si O O Si Si Si O O O O O Si O Si O O Si O Si O O O O O O Si Si Si O Si O Si O O O O O Si Si Si O O O O O O O Hf O O Hf Hf O Hf O Hf O O Hf O O O Hf O O Hf O Hf O O Hf O O O O Hf O O O Hf Hf O O O Hf O Hf O Hf O O O Hf O Hf O Hf O O O Hf O O Hf O O Hf O Hf O O O Hf O O O O Ge Sn O Ge O O Sn O O O O O O Sn O Sn O Sn Sn O O O", "tags": "011101101001001000001100111100000101100011010011010001100011010011011000122121121211212112122221111211222212211222212111211221121211122122112122111111111111111111111111", "positions_angstrom": [[3.617, 1.126, 7.208], [0.118, 2.748, 10.723], [8.214, 1.372, 11.716], [8.141, 0.84, 10.17], [2.63, 7.328, 5.381], [6.95, 5.632, 11.535], [2.834, 1.589, 11.228], [6.095, 4.151, 5.618], [3.128, 1.114, 14.565], [1.507, 3.139, 6.004], [9.418, 0.23, 5.835], [2.066, 8.522, 9.75], [2.141, 4.634, 5.765], [0.182, 6.115, 5.827], [6.059, 2.776, 9.937], [10.441, 2.784, 5.671], [6.279, 2.517, 5.808], [1.749, 6.162, 6.157], [7.219, 9.412, 6.686], [8.988, 1.961, 7.758], [2.704, 10.503, 11.616], [9.345, 2.559, 11.73], [2.459, 2.173, 5.107], [8.832, 9.543, 6.787], [6.004, 4.36, 11.922], [4.375, 8.575, 10.85], [10.658, 6.731, 10.613], [2.072, 7.938, 12.178], [9.32, 8.074, 6.391], [2.61, 7.685, 8.476], [4.846, 8.746, 6.148], [6.202, 2.205, 7.407], [6.778, 5.261, 6.608], [9.787, 9.85, 13.343], [9.443, 6.507, 6.763], [0.079, 1.479, 9.695], [6.763, 1.868, 12.209], [1.699, 2.822, 7.598], [9.465, 6.393, 8.394], [7.808, 2.2, 5.356], [0.509, 7.465, 12.002], [5.989, 6.6, 10.68], [3.26, 8.761, 5.924], [-0.048, 4.193, 9.958], [5.09, 1.649, 5.091], [9.194, 1.832, 6.133], [2.961, 1.532, 9.63], [2.817, 8.95, 11.136], [9.324, 9.931, 8.286], [8.293, 5.441, 10.659], [3.969, 6.852, 8.79], [2.619, 8.9, 7.402], [6.53, 4.688, 8.108], [10.161, 8.835, 12.143], [5.687, 2.823, 11.502], [3.077, 2.262, 8.235], [6.088, 8.315, 7.054], [6.265, 6.781, 6.564], [9.708, 5.666, 9.862], [1.53, 2.538, 11.531], [3.602, 1.123, 5.577], [4.171, 2.333, 11.813], [8.343, 5.433, 6.264], [1.749, 6.509, 7.764], [8.563, 0.218, 12.776], [0.099, 6.415, 13.141], [5.746, 3.326, 8.485], [9.241, 0.902, 8.973], [5.093, 7.572, 9.784], [5.972, 8.356, 8.686], [3.092, 10.142, 5.074], [4.138, 3.494, 8.335], [3.575, 2.625, 19.373], [-0.245, 8.137, 21.666], [-0.196, 9.888, 23.621], [0.471, 6.595, 16.062], [1.17, 9.886, 22.146], [2.668, 4.655, 18.494], [0.891, 6.417, 19.917], [6.419, 2.88, 22.165], [9.991, 8.196, 19.527], [5.008, 1.134, 21.676], [4.524, 4.488, 19.67], [6.309, 1.461, 18.072], [9.01, 4.631, 23.257], [3.902, 3.248, 16.479], [7.863, 9.884, 23.686], [-0.316, 4.505, 19.565], [3.578, 0.806, 17.482], [7.53, 4.63, 21.878], [5.911, 2.951, 20.15], [6.419, 6.381, 22.164], [2.606, 9.884, 23.681], [7.864, 6.384, 23.686], [1.17, 2.886, 22.144], [6.238, 9.872, 19.817], [4.884, 8.231, 19.584], [1.151, 1.157, 18.376], [8.894, 8.586, 17.604], [6.422, 9.882, 22.16], [0.9, 9.736, 20.029], [3.672, 9.97, 19.815], [5.049, 2.88, 23.637], [5.003, 4.629, 21.678], [1.169, 6.386, 22.146], [2.285, 8.137, 21.862], [7.902, 3.971, 17.093], [7.533, 8.132, 21.873], [9.009, 8.133, 23.256], [2.268, 2.792, 17.784], [3.713, 6.532, 19.74], [5.004, 8.125, 21.678], [7.863, 2.88, 23.69], [9.011, 1.133, 23.255], [5.05, 6.378, 23.637], [5.002, 7.828, 16.248], [-0.247, 4.635, 21.665], [4.953, 1.191, 19.562], [6.134, 9.679, 16.656], [8.963, 6.241, 19.102], [-0.194, 2.886, 23.622], [2.231, 9.948, 18.387], [8.879, 10.054, 19.597], [3.752, 4.634, 23.259], [5.048, 9.882, 23.628], [2.366, 6.59, 18.282], [0.346, 3.942, 17.661], [2.287, 1.134, 21.86], [4.195, 9.146, 15.114], [3.752, 8.133, 23.259], [2.255, 4.622, 14.309], [7.01, 6.632, 16.017], [10.028, 1.31, 19.574], [2.283, 4.638, 21.862], [-0.195, 6.384, 23.623], [0.45, 5.256, 14.619], [-0.242, 1.14, 21.664], [3.753, 1.133, 23.257], [0.948, 8.211, 18.064], [0.958, 2.963, 20.078], [7.536, 1.132, 21.87], [7.18, 5.982, 18.177], [2.606, 2.885, 23.673], [2.606, 6.387, 23.678], [7.406, 6.178, 13.027], [3.518, 6.301, 16.566], [1.526, 0.752, 15.055], [6.123, 3.061, 16.741], [3.584, 8.352, 17.883], [6.554, 5.865, 14.51], [4.912, 6.554, 14.446], [6.263, 6.197, 20.032], [9.547, 2.876, 16.533], [0.99, 2.169, 15.965], [9.567, 3.894, 14.849], [8.949, 2.979, 19.588], [6.099, 1.686, 15.336], [6.076, 7.642, 18.059], [1.349, 9.863, 16.2], [4.649, 0.447, 15.729], [5.887, 4.27, 14.955], [7.54, 10.233, 17.99], [5.614, 4.651, 17.969], [3.906, 4.851, 15.253], [-0.138, 8.465, 16.244], [9.36, 9.019, 14.663], [0.494, 0.379, 13.702], [9.063, 1.133, 17.451]]}, "run_times": ["melt and quench of 2 cells with the learned potential PET-MAD, 64 runs (168 atoms): 3,478 to 8,667 s each on 4 vCPUs (AMD EPYC).", "r²SCAN relaxation, 128 runs (168 atoms): 98 to 833 s each on 16 vCPUs (AMD EPYC, Intel Xeon).", "HSE06 single point, 4 runs (168 atoms): 520 to 907 s each on 16 vCPUs (AMD EPYC, Intel Xeon)."]}